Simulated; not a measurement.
{"material": "amorphous Ge₁₈Sn₁₀Se₇₂", "family": "selector and phase-change alloys", "design": {"base": "Se", "second": "Sn", "second_percent": 10, "third": "Ge", "third_percent": 18, "fourth": null, "fourth_percent": 0}, "nominal_atomic_percent": {"Ge": 18.0, "Se": 72.0, "Sn": 10.0}, "method": "A learned potential (a NEP) cooled 6 melts of about 100 atoms (starting temperature 1200 K) at 0.7 K/ps, under 0.3 GPa, and another, PET-MAD, annealed them. r²SCAN+rVV10 then relaxed each glass's atoms and volume at 0 K. The melts were cooled under a load, which was chosen to bring six trial glasses near their measured densities. So fast a quench leaves more disorder than a real glass has, and the composition may really crystallise or unmix. VASP then calculated the cells in r²SCAN+rVV10 at one k-point, without spin. A cell counts as relaxed if no force is over 0.15 eV/Å. A learned potential proposes how the ions follow a strain or a field, and directions in which it slides are pinned. That can leave one cell's modulus a fifth too high. The moduli are Voigt's averages, an upper bound. Neighbours are counted within 0.4 Å of the sum of their covalent radii but not across four-membered rings, and their means are over the atoms. The mean bond length averages each kind of bond's median. The formation energy is from the elements' crystals and molecules, whose runs had their own cutoff and k-meshes, with no correction. The electrons' responses are plain r²SCAN's. The spectrum is of independent electrons on a finer mesh, with the empty bands raised by HSE06's shift. Tauc's line is fitted where α is 100,000 to 400,000 per cm. The index is at 1550 nm, from that spectrum alone. The index leaves out the defects' absorption, below the Tauc gap or under 0.25 eV in r²SCAN. A nearly gapless cell's index can be a fifth from the others'.", "check_against_measurements": {"summary": "Against measurements on chalcogenide films and glasses, this method's mean error, and its root-mean-square error in a change, were: density 3% low and 4% (32 cases, and 1 with no value); Young's modulus 14% low and 20% (32 cases); index 7% high and 11% (18 cases); dielectric constant κ 4% high and 24% (8 cases, and 2 with no value); Tauc gap 22% low and 29% (27 cases). Over amorphous materials of all sorts, they were 1% high and 2% for 50 bond lengths, and 1% high and 13% for 53 coordination numbers. Between like materials the Tauc gap did no better than predicting no change. There were too few cases to judge dielectric constant κ. No formation energy or thermal conductivity was compared.", "properties": {"density": {"bar": "met", "least_change_taken_as_resolved": "10%"}, "Young's modulus": {"bar": "missed, with an error in a change of 20%, against a bar of 13% and 44% for predicting no change", "least_change_taken_as_resolved": "22%"}, "refractive index": {"bar": "missed, with an error in a change of 11%, against a bar of 3.5% and 22% for predicting no change", "least_change_taken_as_resolved": "13%"}, "mean bond length": {"bar": "missed, with an error in a change of 2.7% among films, against a bar of 2% and 22% for predicting no change", "least_change_taken_as_resolved": "4%"}, "mean coordination number": {"bar": "missed, with an error in a change of 13% (15% among films), against a bar of 10% and 69% for predicting no change", "least_change_taken_as_resolved": "17%"}}, "failed": {"Tauc gap, between like materials": "an error in a change of 29%, against a bar of 9% and 24% for predicting no change"}}, "remarks": ["Tauc's line is fitted to the cells' mean r²SCAN spectrum of independent electrons, raised by that much, where α is 100,000 to 400,000 cm⁻¹."], "density_g_per_cm3": {"mean": 4.365, "standard_error": 0.042, "cells": 6}, "youngs_modulus_gpa": {"mean": 15.082, "standard_error": 0.663, "cells": 6}, "refractive_index": {"mean": 2.597, "standard_error": 0.056, "cells": 4}, "static_dielectric_constant": {"mean": 10.024, "standard_error": 0.635, "cells": 4}, "tauc_gap_ev": {"mean": 1.486, "standard_error": 0.06, "cells": 4}, "mean_coordination": {"mean": 2.577, "standard_error": 0.01, "cells": 6}, "mean_bond_length_angstrom": {"mean": 2.437, "standard_error": 0.002, "cells": 6}, "formation_energy_ev_per_atom": {"mean": -0.191, "standard_error": 0.003, "cells": 6}, "reuss_lower_bound_on_youngs_modulus_gpa": 13.234, "neighbours": {"Ge": {"Se": {"number": 4.0, "median_distance_angstrom": 2.382}}, "Se": {"Ge": {"number": 1.0, "median_distance_angstrom": 2.382}, "Se": {"number": 0.486, "median_distance_angstrom": 2.354}, "Sn": {"number": 0.546, "median_distance_angstrom": 2.575}}, "Sn": {"Se": {"number": 3.933, "median_distance_angstrom": 2.575}}}, "spectrum": {"note": "Near and below the gap it includes the defect states that so fast a quench leaves.", "photon_energy_ev": [0.5, 1.0, 1.5, 2.0, 2.5, 3.0, 3.5, 4.0, 4.5], "epsilon_2": [0.0, 0.003, 0.29, 1.513, 3.422, 5.161, 6.173, 5.92, 6.182]}, "notes_on_the_results": {"remarks": ["HSE06's highest filled and lowest empty levels at Γ, which may be a defect's, lie 0.98, 1.24, 1.73, 1.17 eV apart in the cells. It puts the six levels on each side of the gap 0.55 eV further apart, on average, than r²SCAN does.", "The cells' own indices are 2.583, 2.541, 2.505, 2.752, and those cells' mean density is 4.411 g/cm³."]}, "run_times": ["melt and quench on a learned NEP in LAMMPS, and an anneal on PET-MAD-S 1.6, 6 runs (100 atoms): 1,417 to 1,509 s each on 4 vCPUs (AMD EPYC).", "r²SCAN+rVV10 relaxation in VASP, 6 runs (100 atoms): 482 to 1,721 s each on 16 vCPUs (AMD EPYC).", "r²SCAN response to a field in VASP, 4 runs (100 atoms): 2,446 to 4,049 s each on 16 vCPUs (AMD EPYC, Intel Xeon).", "r²SCAN+rVV10 force constants in VASP, 4 runs (100 atoms): 535 to 815 s each on 16 vCPUs (AMD EPYC).", "r²SCAN+rVV10 elastic constants in VASP, 6 runs (100 atoms): 649 to 1,700 s each on 16 vCPUs (AMD EPYC, Intel Xeon).", "HSE06 levels in VASP, 4 runs (100 atoms): 171 to 247 s each on 16 vCPUs (AMD EPYC).", "r²SCAN optical spectrum in VASP, 4 runs (100 atoms): 463 to 686 s each on 16 vCPUs (AMD EPYC, Intel Xeon)."]}